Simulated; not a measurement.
{"material": "amorphous La₀.₇Ta₀.₃O₁.₈ on InP", "family": "amorphous insulators on silicon, germanium and other cubic channels", "design": {"channel": "InP", "host": "La", "guest": "Ta", "share": 0.3, "nitrogen": 0}, "what": "one cell of amorphous La₀.₇Ta₀.₃O₁.₈", "formula": "La24Ta10O61", "method": "Quenched from the melt with the learned potential PET-MAD, which also gave the vibrations, and relaxed with its cell in r²SCAN (our DFT code). The gap with vibrations is from one snapshot, so its difference from the gap at rest is noisy. A gap is at Γ. It passes over one filled level for every 20 anions, and up to as many empty ones that are spread over fewer than ten atoms. The optical permittivity is from r²SCAN in VASP.", "check_against_measurements": {"summary": "This method failed its check, against internal photoemission from one group on 12 channels and photoemission from seven groups on silicon. Between channels, a change in the insulator's conduction edge over the channel's valence edge was 0.68 eV off (root mean square), where 0.5 was allowed and predicting no change gives 0.70. A change of insulator was 0.69 eV off for electrons, against 0.64, and 0.87 for holes, against 0.92. Without silica, both were about twice as far off as predicting no change. Against internal photoemission, the conduction edges of insulators other than silica lay 0.5 eV too low on silicon, on average, and 0.5 eV too high on germanium. Barriers for holes were 0.7 eV too high on average, and Al₂O₃'s and HfO₂'s on silicon 0.9 to 2.3 eV too high. Nine of the alloy channels weren't compared, SiGe among them. The channel's gap, which the barrier for electrons subtracts, is unchecked, as are the density, the permittivity and the bonds.", "properties": {}}, "caveats": ["By our own rule, a cell is partly crystallised if its cations' strongest Bragg peak is over half a perfect crystal's. Glassy ones have 0.15 to 0.4 of it, and some lie between.", "The hybrid's gaps of these glasses can miss those of real films by about 2 eV either way. Silica's is 9.9 eV against a measured 8.9 (Afanas'ev and Stesmans, 2000)."], "quench_ps": 13.8, "partly_crystallised": false, "density_g_cm3": 6.728, "optical_permittivity_zz": 4.143, "gap_ev": {"r2scan": 4.197, "hse06": 5.242, "dielectric_dependent_pbe0": 5.915, "dielectric_dependent_pbe0_with_vibrations": 5.694}, "cations": {"La": {"anions_around": 7.125, "median_bond_angstrom": 2.501}, "Ta": {"anions_around": 5.4, "median_bond_angstrom": 1.943}}, "largest_force_left_ev_angstrom": 0.029, "structure_from_learned_potential": {"lattice_angstrom": [[11.431, 0.0, 0.0], [0.0, 11.431, 0.0], [0.0, 0.0, 11.431]], "sites_fractional": [["Ta", 0.4, 0.6714, 0.7896], ["La", 0.6627, 0.6742, 0.9765], ["O", 0.2658, 0.8339, 0.4548], ["La", 0.6421, 0.4645, 0.2972], ["O", 0.7955, 0.3092, 0.3227], ["O", 0.2193, 0.3063, 0.8514], ["O", 0.3408, 0.6909, 0.6325], ["La", 0.9171, 0.5916, 0.191], ["O", 0.7803, 0.5937, 0.8086], ["Ta", 0.5886, 0.9518, 0.6684], ["O", 0.2963, 0.8447, 0.1502], ["O", 0.7998, 0.998, 0.0866], ["La", 0.9743, 0.3423, 0.3949], ["O", 0.7781, 0.0612, 0.8304], ["O", 0.7554, 0.9644, 0.3775], ["O", 0.4328, 0.4951, 0.1418], ["O", 0.8135, 0.6607, 0.5784], ["O", 0.0571, 0.6847, 0.6148], ["O", 0.3571, 0.6309, 0.3731], ["O", 0.3836, 0.1821, 0.5204], ["La", 0.6627, 0.5232, 0.647], ["O", 0.3901, 0.1288, 0.867], ["La", 0.18, 0.865, 0.6657], ["O", 0.4871, 0.8372, 0.3523], ["La", 0.8877, 0.783, 0.7402], ["O", 0.6186, 0.1539, 0.2716], ["Ta", 0.4404, 0.3391, 0.5181], ["O", 0.0771, 0.5642, 0.3828], ["O", 0.0986, 0.2662, 0.6254], ["O", 0.7345, 0.365, 0.7747], ["La", 0.1701, 0.7193, 0.9904], ["Ta", 0.4143, 0.7445, 0.4782], ["Ta", 0.2096, 0.1907, 0.5322], ["La", 0.0712, 0.3259, 0.0244], ["O", 0.6123, 0.3763, 0.4878], ["O", 0.1616, 0.0453, 0.4839], ["O", 0.2298, 0.6157, 0.1717], ["La", 0.614, 0.9657, 0.2265], ["O", 0.4952, 0.3659, 0.6738], ["O", 0.5854, 0.8609, 0.0467], ["O", 0.7204, 0.8767, 0.6191], ["La", 0.4729, 0.2577, 0.1433], ["La", 0.7862, 0.2167, 0.1366], ["La", 0.2506, 0.452, 0.2887], ["O", 0.8137, 0.5387, 0.0239], ["O", 0.2916, 0.4039, 0.541], ["O", 0.8969, 0.1634, 0.5041], ["La", 0.7231, 0.756, 0.416], ["O", 0.5601, 0.6578, 0.5064], ["O", 0.4375, 0.3593, 0.3464], ["O", 0.2135, 0.0358, 0.9814], ["O", 0.0249, 0.422, 0.2001], ["O", 0.4598, 0.3636, 0.944], ["Ta", 0.8374, 0.4468, 0.8806], ["La", 0.5638, 0.2355, 0.8192], ["O", 0.5654, 0.9427, 0.8298], ["O", 0.067, 0.8062, 0.834], ["O", 0.0957, 0.9547, 0.2663], ["O", 0.9439, 0.7649, 0.399], ["O", 0.3413, 0.5202, 0.8007], ["O", 0.0492, 0.1438, 0.8764], ["La", 0.9348, 0.1369, 0.7114], ["Ta", 0.2218, 0.143, 0.8487], ["La", 0.1437, 0.7463, 0.3], ["La", 0.9602, 0.9778, 0.4266], ["O", 0.4092, 0.6432, 0.9721], ["O", 0.6599, 0.6678, 0.2174], ["O", 0.3176, 0.81, 0.8372], ["O", 0.9912, 0.1668, 0.141], ["O", 0.2189, 0.0783, 0.698], ["O", 0.8604, 0.3118, 0.9752], ["O", 0.6032, 0.1107, 0.6353], ["O", 0.464, 0.8873, 0.5893], ["O", 0.1751, 0.2567, 0.3864], ["La", 0.4052, 0.9602, 0.9868], ["La", 0.0237, 0.9904, 0.0719], ["La", 0.2907, 0.9928, 0.308], ["Ta", 0.7059, 0.976, 0.9503], ["O", 0.6061, 0.1079, 0.0059], ["O", 0.2725, 0.35, 0.0972], ["O", 0.9907, 0.4444, 0.8331], ["O", 0.9826, 0.9502, 0.6365], ["O", 0.0205, 0.7556, 0.1228], ["O", 0.5605, 0.6676, 0.7779], ["La", 0.7013, 0.1772, 0.4513], ["La", 0.156, 0.4572, 0.7122], ["O", 0.1834, 0.5186, 0.9547], ["La", 0.4347, 0.6957, 0.1836], ["O", 0.8322, 0.5526, 0.375], ["Ta", 0.3456, 0.4704, 0.9943], ["Ta", 0.9603, 0.6107, 0.5012], ["O", 0.7757, 0.8258, 0.9102], ["O", 0.4221, 0.0563, 0.1745], ["O", 0.6426, 0.3592, 0.1343], ["O", 0.9661, 0.4604, 0.5687]]}, "structure_after_r2scan": {"lattice_angstrom": [[11.529, -0.004, 0.037], [-0.004, 11.571, 0.15], [0.037, 0.15, 11.324]], "sites_fractional": [["Ta", 0.3965, 0.674, 0.7917], ["La", 0.6645, 0.6736, 0.9796], ["O", 0.2741, 0.84, 0.4443], ["La", 0.6463, 0.4628, 0.2917], ["O", 0.7992, 0.3124, 0.3205], ["O", 0.2103, 0.3015, 0.8506], ["O", 0.3417, 0.7006, 0.632], ["La", 0.9259, 0.5895, 0.1912], ["O", 0.7771, 0.5958, 0.8121], ["Ta", 0.5937, 0.9525, 0.6643], ["O", 0.2985, 0.8459, 0.1464], ["O", 0.7969, 0.0004, 0.0836], ["La", 0.9787, 0.3387, 0.3978], ["O", 0.7834, 0.0528, 0.8234], ["O", 0.7559, 0.9589, 0.3732], ["O", 0.4329, 0.4951, 0.1454], ["O", 0.8142, 0.657, 0.5791], ["O", 0.058, 0.6752, 0.6175], ["O", 0.3599, 0.6369, 0.3737], ["O", 0.3764, 0.1941, 0.5426], ["La", 0.6576, 0.5256, 0.6518], ["O", 0.3843, 0.1237, 0.8507], ["La", 0.1788, 0.8612, 0.6625], ["O", 0.5012, 0.8319, 0.3482], ["La", 0.8866, 0.7779, 0.7405], ["O", 0.6193, 0.1562, 0.2746], ["Ta", 0.4384, 0.3477, 0.521], ["O", 0.0773, 0.5638, 0.3827], ["O", 0.1, 0.2682, 0.617], ["O", 0.7273, 0.3706, 0.7877], ["La", 0.1702, 0.7153, 0.9888], ["Ta", 0.4185, 0.7491, 0.4765], ["Ta", 0.2084, 0.1812, 0.5334], ["La", 0.074, 0.3235, 0.0312], ["O", 0.6119, 0.3799, 0.4894], ["O", 0.1611, 0.0392, 0.482], ["O", 0.2306, 0.6172, 0.1737], ["La", 0.6128, 0.9699, 0.2262], ["O", 0.4935, 0.3761, 0.6771], ["O", 0.584, 0.8617, 0.0484], ["O", 0.7242, 0.8756, 0.6189], ["La", 0.4719, 0.2595, 0.1469], ["La", 0.7866, 0.216, 0.1358], ["La", 0.2557, 0.4549, 0.2953], ["O", 0.8163, 0.5383, 0.0284], ["O", 0.3003, 0.4289, 0.531], ["O", 0.897, 0.1588, 0.5017], ["La", 0.7229, 0.7524, 0.4129], ["O", 0.5609, 0.6585, 0.5091], ["O", 0.4404, 0.3517, 0.3468], ["O", 0.2172, 0.0498, 0.9987], ["O", 0.028, 0.4192, 0.2037], ["O", 0.4507, 0.3626, 0.9441], ["Ta", 0.8377, 0.4495, 0.8841], ["La", 0.5569, 0.2376, 0.8168], ["O", 0.5685, 0.9378, 0.8272], ["O", 0.0668, 0.8086, 0.8321], ["O", 0.0914, 0.9524, 0.2609], ["O", 0.947, 0.7637, 0.4005], ["O", 0.3295, 0.5276, 0.8021], ["O", 0.045, 0.1338, 0.8854], ["La", 0.9475, 0.1197, 0.7081], ["Ta", 0.2169, 0.1412, 0.8529], ["La", 0.1471, 0.7459, 0.3017], ["La", 0.9554, 0.9744, 0.4201], ["O", 0.4028, 0.642, 0.9735], ["O", 0.6583, 0.6608, 0.2113], ["O", 0.3169, 0.8131, 0.8382], ["O", 0.9871, 0.1625, 0.1486], ["O", 0.1956, 0.0743, 0.7029], ["O", 0.8696, 0.3159, 0.9803], ["O", 0.6067, 0.112, 0.6336], ["O", 0.4719, 0.8901, 0.5828], ["O", 0.1827, 0.2531, 0.3855], ["La", 0.4063, 0.9613, 0.9838], ["La", 0.0183, 0.9919, 0.0672], ["La", 0.2794, 0.9993, 0.2937], ["Ta", 0.7056, 0.9743, 0.9462], ["O", 0.6048, 0.106, 0.9957], ["O", 0.2742, 0.349, 0.1068], ["O", 0.989, 0.4557, 0.8313], ["O", 0.9818, 0.9391, 0.6299], ["O", 0.0256, 0.7568, 0.1211], ["O", 0.556, 0.6647, 0.7821], ["La", 0.7018, 0.1835, 0.4523], ["La", 0.1514, 0.457, 0.7059], ["O", 0.1811, 0.5123, 0.9659], ["La", 0.4366, 0.6966, 0.183], ["O", 0.834, 0.5566, 0.3731], ["Ta", 0.3432, 0.4713, 0.9991], ["Ta", 0.9596, 0.6089, 0.5017], ["O", 0.7781, 0.8247, 0.9153], ["O", 0.4251, 0.0581, 0.1714], ["O", 0.6427, 0.3577, 0.1286], ["O", 0.9656, 0.4572, 0.5673]]}, "run_times": ["r²SCAN and HSE06 on the channel's crystal in our DFT code (8 atoms): 28 s on 16 vCPUs (AMD EPYC).", "melt, quench and vibrations of the glass with PET-MAD, 6 runs (95 atoms): 2,157 to 3,503 s each on 4 vCPUs (AMD EPYC).", "r²SCAN relaxation of the glass in our DFT code, 6 runs (95 atoms): 153 to 1,189 s each on 16 vCPUs (AMD EPYC, Intel Xeon).", "levels of the glass in our DFT code, once with HSE06 and twice with dielectric-dependent PBE0, 6 runs (95 atoms): 379 to 467 s each on 16 vCPUs (AMD EPYC, Intel Xeon).", "melt and quench of the insulator on the channel with PET-MAD, 10 runs (229 atoms): 446 to 1,951 s each on 16 vCPUs (AMD EPYC, Intel Xeon).", "r²SCAN relaxation of the stack in our DFT code, 10 runs (229 atoms): 305 to 992 s each on 16 vCPUs (AMD EPYC, Intel Xeon)."]}